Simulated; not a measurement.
{"step": "Ta(NH)Br* → TaBr* + NH*", "face": "ε-TaN(10-11)", "about": "Part of a network of reactions for the thermal atomic layer deposition of TaN on itself. The slab was cut from the crystal at rev-vdW-DF2's lattice (a = 5.210, c = 2.913 Å), and is 9.2 Å thick, with its lowest 58% of atoms held and N outermost. In rev-vdW-DF2 it had the lowest surface energy of 12 endings with the film's own formula, of 4 low-index faces that aren't polar, each in its smallest cell. In rev-vdW-DF2's tests of this slab with Cl, CO and an adatom, a finer k-mesh than the energies' moved an energy of adsorption by up to 0.02 eV (0.7%), a wider cell (where the site was the same) by 0.006 eV (0.3%), and more held layers by 0.03 eV (1.1%), where the percentages are of those energies' mean size. Vibrations are taken on a rigid slab, so by the reduced mass the stretch of a bond to one of its N, other than H's, can be a quarter or more too low. The film is taken to be this form of the crystal, though it may grow in another, or be amorphous.", "method": "Plane-wave PAW DFT in our DFT code. rev-vdW-DF2 made the structures and vibrations, from starts that learned potentials proposed, and r²SCAN+rVV10, optB88-vdW and RPBE are single points on those structures. optB88-vdW is close kin to rev-vdW-DF2, so their agreement shows little, and RPBE has no dispersion, so it binds large fragments too weakly. A star marks what is adsorbed. Each fragment is alone in its cell on a clean face, where a film that grows is crowded and rough. Energies are electronic, with no zero-point energy unless they say so. The slab is Ta48N48, with its lowest 56 atoms held, in a cell of 1.12 nm² by 25 Å, with a dipole correction. Its k-mesh is 2×2 shifted for structures and 3×3 shifted for energies, which are extrapolated from a Gaussian smearing of 0.2 eV. Each energy had a search for lower electronic states. rev-vdW-DF2's also tested for a magnet, and the other methods have spin only where it found one. Wavenumbers are with the slab held still, so by the reduced mass the stretch of a bond to one of its atoms is too low, by up to about half where that atom is much the lighter. Reactants and products are each at their lowest found, and apart, from runs that aren't among those timed here. Atoms count as bonded within 1.22 times the sum of their covalent radii plus 0.1 Å, and hollows of different stacking aren't told apart.", "search": "The learned potential PET-MAD began 18 scans and 40 guesses with the bonds half made, and refined the lowest, which it also tried at 24 other places. Another learned potential climbed from 32 copies of the lowest tops. DFT tried 3 of the lowest paths, and a lower one may exist. Moves between sites and conformers are taken to be faster than the step. One calculator jumped between all these structures, which is the likely cause of any warning on its trajectory's energy.", "known_errors": ["Against 15 barriers of small molecules on Ru, Rh, Ir and NiAl, derived from measurements (three are those of functionals that match molecular beams, one of them RPBE), the mean absolute error was 0.41 eV (46% of the mean size) in rev-vdW-DF2, 0.50 (55%) in r²SCAN+rVV10, 0.35 (39%) in optB88-vdW and 0.16 (18%) in RPBE. On average rev-vdW-DF2 put the 7 from the gas 0.56 eV (77%) too low, the 5 splittings on the surface 0.29 eV (31%) too low and the 3 recombinations 0.28 eV (22%) too high. In rev-vdW-DF2, 29 differences between them of over 0.2 eV (0.87 on average) were 58% off, and 86% had the right sign. So rev-vdW-DF2 missed our pass mark (0.2 eV and 25%, with differences under 50% off and 85% right in sign). RPBE met it. Trends between faces are barely tested. No measured case had a halogen, a precursor or a large ligand, or was on Mo or a silicide.", "In all 26 whole reactions that were checked against tabulated enthalpies (of metal halides, carbonyls and RuO₄), all four methods put the way from the gaseous precursor to the film too far uphill, by a mean 1.6 to 1.9 eV a molecule (47% to 57% of the mean size). Their spread doesn't show this error, and how it's shared among the steps is unknown.", "A random 162 steps were searched again on PET-MAD alone, about three times as hard and from another seed. In rev-vdW-DF2 its top was over 0.1 eV lower (about 14% of a typical barrier) in 24, and that much higher in 11. Only 10 of the lower ones were converged saddles that lead to the products, and those were at most 0.5 eV lower.", "As a test of the program alone, VASP made r²SCAN+rVV10 single points on the same structures for 1099 steps of smaller fragments without spin. Its barriers differed from our DFT code's by a mean 0.004 eV (0.6% of their mean size), and by at most 0.03."], "outcome": "The top is a saddle that was converged on DFT's forces, with a negative curvature along its mode. DFT relaxations from its two sides gave the structures before and after it. Those could stop at 0.05 eV/Å, so either may be a shelf and no true minimum.", "top_above_the_reactants_eV": {"rev-vdW-DF2": 0.79, "r²SCAN+rVV10": 0.89, "optB88-vdW": 0.8, "RPBE": 0.93, "range": "0.14 eV, 16% of their mean size (0.10 eV without RPBE)"}, "reaction_energy_eV": {"rev-vdW-DF2": 0.29, "r²SCAN+rVV10": 0.37, "optB88-vdW": 0.31, "RPBE": 0.37, "range": "0.08 eV, 24% of their mean size (0.08 eV without RPBE)", "signs": "agree"}, "rates": {"about": "By transition-state theory, at kT/h over the highest in free energy of the top and the two sides, with no tunnelling, diffusion or count of equivalent paths. Where two fragments meet, a constant is per site, and is to be multiplied by both coverages. The adsorbate's atoms vibrate harmonically on a rigid slab, with imaginary modes and those under 50 cm⁻¹ raised to that, which understates the entropy of what is loosely bound.", "°C": [200, 300, 400], "forward": {"rev-vdW-DF2_zero_point_change_to_the_top_eV": -0.02, "rev-vdW-DF2_prefactor_over_the_top_at_300_°C_per_s": "2.8e+12", "log10_rate_constant_per_s": {"rev-vdW-DF2": [4.2, 5.7, 6.7], "r²SCAN+rVV10": [3.1, 4.8, 5.9], "optB88-vdW": [4.1, 5.6, 6.6], "RPBE": [2.7, 4.5, 5.7], "range": [1.5, 1.2, 1.0], "range_without_RPBE": [1.1, 0.9, 0.8]}}, "backward": {"rev-vdW-DF2_zero_point_change_to_the_top_eV": -0.01, "rev-vdW-DF2_prefactor_over_the_top_at_300_°C_per_s": "1.5e+12", "log10_rate_constant_per_s": {"rev-vdW-DF2": [7.0, 7.9, 8.5], "r²SCAN+rVV10": [6.7, 7.7, 8.3], "optB88-vdW": [7.0, 7.9, 8.6], "RPBE": [6.3, 7.4, 8.1], "range": [0.7, 0.5, 0.5], "range_without_RPBE": [0.3, 0.2, 0.3]}}}, "in_rev-vdW-DF2": {"apart": {"Ta(NH)Br*": "Ta to 1 N and 4 Ta; N to 2 Ta", "TaBr*": "Ta to 2 N and 4 Ta", "NH*": "N to 3 Ta"}, "along_the_path": {"before": {"eV_against_the_top_on_the_structures_mesh": -0.48, "parting_Ta1–N3_Å": 2.16, "bonded": "Ta to 2 N and 4 Ta; N to 2 Ta"}, "top": {"eV_against_the_top_on_the_structures_mesh": 0.0, "parting_Ta1–N3_Å": 3.22, "bonded": "Ta to 2 N and 4 Ta; N to 3 Ta"}, "after": {"eV_against_the_top_on_the_structures_mesh": -0.08, "parting_Ta1–N3_Å": 3.75, "bonded": "Ta to 2 N and 4 Ta; N to 3 Ta"}}, "at_the_top": {"bonds_to_the_slab_Å": {"Ta1–N(s)": [2.0, 2.04], "Ta1–Ta(s)": [2.83, 2.93, 2.96, 3.57], "N3–Ta(s)": [2.03, 2.19, 2.73]}, "own_bonds_Å": {"Ta1–Br2": 2.46, "N3–H4": 1.03}, "bader_charge_e": -0.34, "bader_charges_e": {"Ta1": 1.28, "Br2": -0.57, "N3": -1.4, "H4": 0.35}, "work_function_eV": {"clean": 4.28, "with_it": 4.59}, "d_band_centre_of_the_bonded_atoms_when_clean_eV": 0.92, "largest_move_of_a_slab_atom_Å": 0.18, "wavenumbers_cm-1": "19 28 105 121 136 156 261 386 570 670 773 3333", "structure_Å": "Ta1 0.00 0.00 1.00; Br2 0.30 0.33 3.42; N3 -2.93 1.22 0.48; H4 -2.71 1.06 1.47; Ta(s) -1.87 0.36 -1.23; Ta(s) 0.22 -2.30 -0.86; Ta(s) 0.14 3.03 -0.88; N(s) 0.20 0.97 -0.79; Ta(s) 2.39 0.29 -0.50; N(s) -1.32 -1.26 0.18; Ta(s) -5.17 0.34 -0.81; Ta(s) -3.09 2.99 -0.51"}}, "doubts": ["Some of these results are doubtful; see the notes after them."], "notes_on_the_results": {"doubts": ["On a rigid slab the saddle has no imaginary mode, so its lowest one is left out of the rates."]}, "run_times": ["a search for a fragment's poses with the learned potential PET-MAD (100 atoms): 408 s on 16 vCPUs (AMD EPYC).", "a search for a step's saddles with the learned potential PET-MAD (100 atoms): 569 s on 16 vCPUs (Intel Xeon).", "rev-vdW-DF2 search for a saddle and its ends in our DFT code, with the learned potential PET-MAD choosing the steps, 2 runs (100 atoms): 956 to 2,260 s each on 16 vCPUs (AMD EPYC, Intel Xeon).", "rev-vdW-DF2 relaxation of a slab in our DFT code (96 atoms): 72 s on 16 vCPUs (AMD EPYC).", "rev-vdW-DF2 single point on a slab in our DFT code, with a search for lower electronic states, 3 runs (96 to 100 atoms): 51 to 1,028 s each on 16 vCPUs (AMD EPYC, Intel Xeon).", "r²SCAN+rVV10 single point on a slab in our DFT code, with a search for lower electronic states, 2 runs (96 to 100 atoms): 514 to 980 s each on 16 vCPUs (Intel Xeon).", "optB88-vdW single point on a slab in our DFT code, with a search for lower electronic states, 2 runs (96 to 100 atoms): 78 to 262 s each on 16 vCPUs (AMD EPYC, Intel Xeon).", "RPBE single point on a slab in our DFT code, with a search for lower electronic states, 2 runs (96 to 100 atoms): 87 to 153 s each on 16 vCPUs (AMD EPYC, Intel Xeon).", "searches for saddles and their ends with a learned potential, and not DFT (100 atoms): 17 s on one shared H100.", "rev-vdW-DF2 force constants of an adsorbate by finite differences in our DFT code (100 atoms): 494 s on 16 vCPUs (AMD EPYC)."]}